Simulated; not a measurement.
{"formula": "Zr5Ru4Au", "space_group": "P4/mmm", "property": "plasma frequency and Fermi velocity", "method": {"name": "r²SCAN", "program": "The DFT code and BoltzTraP2 26.3.1", "known_error": "In our tests on 28 metals, its plasma frequencies missed the measured ones by 13% in the median and were mostly too high, most of all in the magnets Fe and FeSn, at 1.7 and 2.6 times the measured."}, "notes": ["BoltzTraP2 interpolated the bands from 759 irreducible k-points. The sums over the Fermi surface are at 300 K, without spin–orbit coupling. The plasma frequency is Drude's, unscreened. All electrons are taken to have one mean free path λ, which isn't calculated. Correlations that make electrons heavier are left out."], "structure": {"cell": {"a": 3.243, "c": 16.983}, "sites": [["Zr", "1a", 0, 0, 0], ["Zr", "2g", 0, 0, 0.1933], ["Zr", "2g", 0, 0, 0.3871], ["Ru", "2h", 0.5, 0.5, 0.0962], ["Ru", "2h", 0.5, 0.5, 0.2899], ["Au", "1d", 0.5, 0.5, 0.5]], "relaxed_in": "r²SCAN", "starting_structure": "a calculated one from the Alexandria database"}, "values": {"plasma_frequency_eV": 3.98, "rms_fermi_velocity_1e5_m_per_s": 5.18, "resistivity_times_mean_free_path_1e-16_ohm_m2": 17.5, "lowest_plasma_frequency_eV": 2.57, "highest_plasma_frequency_eV": 4.52, "resistivity_times_mean_free_path_along_best_axis_1e-16_ohm_m2": 13.7, "resistivity_times_mean_free_path_along_worst_axis_1e-16_ohm_m2": 39.4}, "ground_state": {"method": "r²SCAN", "program": "dft", "energy_above_hull_meV_per_atom": 30, "magnetic_order": "none"}, "notes_on_the_results": {"notes": ["The plasma frequency is 4.52 eV in the ab plane and 2.57 along c, with a root mean square of 3.98. On their own k-mesh, these sums have 0.40 states per eV and atom at the Fermi level.", "The resistivity times λ is 13.7 × 10⁻¹⁶ Ω m² in the ab plane and 39.4 along c, with a harmonic mean of 17.5."]}, "run_times": {"this_property": ["r²SCAN single point with band energies (10 atoms, 288 k-points, bands at 56 k-points): 23 s on 4 vCPUs (AMD EPYC).", "r²SCAN single point with band energies, 6 runs (10 atoms, 288 k-points): from 11 s (bands at 128 k-points) to 31 s (bands at 320 k-points) on 16 vCPUs (AMD EPYC), summing to 1.9 min.", "BoltzTraP2, band interpolation and Boltzmann transport, 4 runs (10 atoms, 10 bands): from 4 s (56 irreducible k-points) to 6 s (759 irreducible k-points) on 4 vCPUs (AMD EPYC), summing to 20 s.", "Together these used 33 vCPU-minutes."]}}